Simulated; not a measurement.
{"formula": "Sr2CoFeO6", "space_group": "Cmmm", "property": "plasma frequency and Fermi velocity", "method": {"name": "r²SCAN+U (U = 2.3 eV on Co and 2.5 eV on Fe)", "program": "The DFT code and BoltzTraP2 26.3.1", "known_error": "In our tests on 28 metals, its plasma frequencies missed the measured ones by 13% in the median and were mostly too high, most of all in the magnets Fe and FeSn, at 1.7 and 2.6 times the measured."}, "notes": ["BoltzTraP2 interpolated the bands from 283 irreducible k-points. The sums over the Fermi surface are at 300 K, without spin–orbit coupling. The plasma frequency is Drude's, unscreened. All electrons are taken to have one mean free path λ, which isn't calculated. Correlations that make electrons heavier are left out.", "These figures depend on the U, and this method can leave a real Mott insulator metallic.", "These are the figures of the magnetic order that is given, and can change much with that order.", "The remaining notes are on the crystal's structure and ground state.", "r²SCAN+U can choose the wrong magnetic order, or give one to a crystal that really has none.", "With a U, an order of the d orbitals can distort a crystal far more than it really does."], "caution": "The crystal's structure or ground state is in some doubt; see the notes after the results.", "structure": {"cell": {"a": 7.562, "b": 7.758, "c": 3.882}, "sites": [["Sr", "4e", 0.25, 0.25, 0], ["Co", "2c", 0.5, 0, 0.5], ["Fe", "2d", 0, 0, 0.5], ["O", "2a", 0, 0, 0], ["O", "2b", 0.5, 0, 0], ["O", "4h", 0.26, 0, 0.5], ["O", "4j", 0, 0.2387, 0.5]], "relaxed_in": "r²SCAN+U (U = 2.3 eV on Co and 2.5 eV on Fe)", "starting_structure": "a calculated one from the Materials Project"}, "values": {"plasma_frequency_eV": 2.85, "rms_fermi_velocity_1e5_m_per_s": 4.89, "resistivity_times_mean_free_path_1e-16_ohm_m2": 33.8, "lowest_plasma_frequency_eV": 2.64, "highest_plasma_frequency_eV": 3.18, "resistivity_times_mean_free_path_along_best_axis_1e-16_ohm_m2": 27.5, "resistivity_times_mean_free_path_along_worst_axis_1e-16_ohm_m2": 38.9, "spin_polarisation_of_current_percent": 98}, "ground_state": {"method": "r²SCAN+U", "program": "dft", "energy_above_hull_meV_per_atom": 39, "magnetic_order": "ferromagnetic"}, "notes_on_the_results": {"notes": ["The plasma frequency is 3.18 eV along c, 2.70 along b and 2.64 along a, with a root mean square of 2.85.", "The resistivity times λ is 27.5 × 10⁻¹⁶ Ω m² along c, 37.3 along b and 38.9 along a, with a harmonic mean of 33.8.", "The mean plasma frequency is 2.83 eV for the majority spin and 0.32 eV for the minority spin, which add in squares. In these sums the two spins have 0.11 and 0.03 states per eV and atom, with root-mean-square velocities of 5.55 and 1.12 × 10⁵ m/s. With one relaxation time, the current's spin polarisation is 98%, in favour of the majority spin.", "The remaining notes are on the crystal's structure and ground state.", "The crystal's relaxation began in space group P4/mmm with 10 atoms in the primitive cell, and didn't keep that symmetry.", "Another structure of this formula, one from the Materials Project in space group I4/mmm, lies 7 meV per atom below the crystal.", "The crystal comes out as a metal with its U, which suits insulators: a U favours moments, and an order of charges or orbitals that would open a gap can be missed."]}, "run_times": {"this_property": ["r²SCAN+U single point with band energies, 3 runs (10 atoms, 896 k-points, spin-polarised): from 23 s (bands at 283 k-points) to 30 s (bands at 320 k-points) on 16 vCPUs (Intel Xeon), summing to 82 s.", "BoltzTraP2, band interpolation and Boltzmann transport, 2 runs (10 atoms, 10 bands): 8 s (283 irreducible k-points) and 9 s (124 irreducible k-points) on 4 vCPUs (AMD EPYC).", "Together these used 23 vCPU-minutes."]}}